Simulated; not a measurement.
{"material": "amorphous SiO₂/largely crystalline HfO₂ with an oxide layer of Sc", "family": "dipole layers between amorphous silica and largely crystalline hafnia", "design": {"dopant": "Sc", "codopant": null, "share": 50}, "added_cations_1e14_per_cm2": {"Sc": 7.26}, "method": "Learned potentials made this structure. NEP89 quenched the two films, and PET-MAD relaxed them, and then, with every mass set to 25 u, melted the middle of the stack at 5000 K, held it at 3200 K for 4.5 ps, cooled it to 1400 K in 9 ps and then to 100 K, and relaxed it. r²SCAN at 500 eV (PAW, Γ point, dipole correction) then relaxed it for up to 12 steps, towards 0.12 eV/Å. Atoms tagged 0 stayed where the potentials put them, and those tagged 2 moved as one body. The undoped stacks' and crystalline oxides' values were calculated beforehand in the DFT code, with the same PAW files. A threshold shift is the vacuum step of a blank, which is the same stack with a layer of HfO₂, less this stack's.", "check_against_measurements": "This method missed its check: for six elements, differences between mean shifts were 0.32 V off, where 0.25 was allowed and predicting no change gives 0.44. That supports a large change's direction, and not its size. The other quantities are unchecked. Measured with Sc alone, in other stacks: −0.05 V for a whole film of its oxide, with fixed charge taken out (Adachi et al., ECS Transactions 11(4), 157, 2007).", "limits": "There is no silicon channel, gate metal or fixed charge, and the layer was put at the interface by hand. The potentials have no explicit long-range electrostatics. PET-MAD's energies favour large dipoles more than r²SCAN's do, so it probably exaggerates differences between layers. The slab's free faces can set its gap. The melt's height is fixed by an assumed volume for each oxide, which the added thickness mostly repeats.", "note": "This is one small glass. Its step scatters from glass to glass by 0.6 to 1.2 V, depending on the layer, so only the mean of many is a prediction. A state's shares are as the DFT code divides it among the atoms, and another division would give other shares.", "zero_of_the_shifts": "The blank only adds HfO₂ to HfO₂, which should shift nothing, yet its vacuum step lies 0.26 ± 0.05 V from that of the stack with no layer, for an unknown cause. So the zero of these shifts is unsure by about that much, and those from the blank were mostly more negative than the measured ones. This layer's mean shift is negative from the blank and positive from the stack with no layer, so the calculation doesn't show which way it moves a threshold.", "threshold_shift_of_all_cells_V": {"mean": -0.062, "standard_error": 0.065, "cells": 127, "mean_from_the_stack_with_no_layer": 0.209}, "r2SCAN": {"vacuum_step_hafnia_less_silica_eV": -0.777, "slab_gap_eV": 3.716, "highest_filled_state_shares": {"O": 0.94, "Si": 0.0, "Hf": 0.03, "Sc": 0.03}, "lowest_empty_state_shares": {"O": 0.26, "Si": 0.02, "Hf": 0.01, "Sc": 0.71}, "threshold_shift_V": -1.014, "largest_force_left_eV_per_angstrom": 0.095, "dopants": {"Sc": {"effective_coordination_number": 5.26, "oxygen_bond_angstrom": 2.104, "share_of_its_oxygens_on_Si": 0.28, "share_of_its_oxygens_on_Hf": 0.84}}, "Si_O_Si_bridges": 41, "oxygens_on_one_Si": 14, "O_O_bonds": 0}, "structure_from_the_learned_potentials": {"cell_angstrom": [10.5, 10.5, 29.0], "elements": "O O Si O Si O Si O O O O Si O Si O O Si O O O O O O Si O O O O Si O O O Si Si Si O O Si O O Si O Si O O Si Si O O Si O Si Si O Si Si O O O O O O O O O O O Si O O Si Si Hf O O Hf O Hf Hf O O O O O O Hf O Hf O O O O O Hf Hf O Hf Hf O O Hf Hf O O Hf Hf Hf O O Hf O Hf O O O O O O Hf Hf O O O Hf O Hf O O O O O O O O O O O O Hf O O O Hf Hf O Sc O O Sc O O O Sc O Sc Sc O O Sc O O Sc O Sc", "tags": "11100011000100101010111111001111011110100100110001010000101110011011010122222211221222221121222212211121121121211122221212121121112111112112112111111111111111111111", "positions_angstrom": [[6.602, 5.544, 10.683], [2.895, 5.117, 10.127], [1.451, 5.692, 10.597], [10.055, 2.446, 9.139], [4.059, 4.326, 6.189], [10.076, 6.903, 7.981], [3.392, 8.836, 13.194], [8.93, 0.558, 10.472], [9.13, 8.247, 6.102], [6.52, 6.773, 7.944], [8.006, 0.011, 6.034], [5.184, 9.749, 10.865], [5.602, 4.932, 6.123], [1.937, 6.441, 5.881], [1.401, 7.155, 9.865], [5.473, 0.71, 6.772], [7.114, 5.928, 12.189], [7.048, 4.171, 8.176], [5.616, 7.892, 15.156], [9.766, 10.467, 7.887], [1.498, 0.233, 10.183], [5.61, 8.369, 10.098], [4.02, 0.118, 10.219], [2.823, 1.05, 9.627], [6.246, 7.177, 12.785], [8.668, 6.512, 11.988], [3.003, 5.303, 5.343], [2.064, 6.485, 7.506], [1.031, 9.713, 11.412], [6.662, 4.899, 13.361], [5.168, 3.644, 9.755], [3.479, 7.317, 13.735], [3.913, 1.186, 6.616], [8.939, 7.893, 11.15], [6.713, 4.188, 9.769], [6.43, 0.271, 10.988], [1.34, 5.892, 12.161], [9.46, 9.825, 6.397], [8.044, 9.002, 11.972], [7.665, 1.368, 8.229], [1.809, 9.397, 6.138], [8.212, 7.755, 9.721], [6.841, 5.403, 7.12], [6.835, 9.361, 8.148], [10.357, 8.627, 11.014], [9.739, 3.503, 10.362], [6.793, 7.977, 9.003], [0.389, 10.054, 5.613], [3.007, 0.001, 5.906], [7.905, 0.147, 11.648], [3.948, 2.685, 5.897], [3.613, 3.952, 9.286], [1.074, 7.456, 8.342], [0.328, 6.162, 5.576], [9.141, 1.09, 8.903], [9.542, 6.713, 6.454], [1.824, 2.498, 13.338], [3.537, 4.511, 7.67], [8.08, 3.544, 10.418], [3.02, 6.521, 17.956], [0.147, 4.814, 10.053], [3.166, 1.264, 8.061], [1.465, 8.93, 7.701], [10.13, 3.017, 11.85], [4.838, 9.376, 12.473], [2.218, 7.992, 5.376], [0.475, 10.5, 12.679], [6.48, 8.557, 16.392], [8.254, 5.712, 6.341], [2.815, 2.646, 9.953], [6.946, 0.243, 7.278], [0.319, 3.092, 13.305], [9.886, 8.904, 23.22], [2.882, 2.407, 21.651], [8.131, 4.811, 23.646], [8.134, 0.997, 22.131], [9.88, 2.409, 21.648], [4.633, 0.997, 22.134], [5.13, 5.942, 14.323], [7.669, 9.079, 19.463], [2.882, 7.654, 21.634], [1.134, 10.049, 23.652], [0.198, 10.362, 15.721], [8.137, 10.053, 23.652], [9.884, 5.127, 21.832], [6.384, 8.906, 23.224], [6.382, 10.381, 21.842], [1.135, 6.242, 22.114], [6.73, 7.382, 17.471], [7.867, 1.224, 20.015], [4.63, 10.052, 23.657], [1.495, 8.719, 18.327], [9.889, 7.655, 21.632], [2.884, 3.66, 23.232], [6.383, 3.663, 23.227], [8.131, 2.367, 23.603], [3.181, 2.138, 19.399], [9.882, 3.661, 23.23], [9.885, 10.381, 21.836], [10.434, 2.038, 17.553], [6.449, 7.533, 19.509], [1.759, 5.88, 14.124], [4.635, 2.365, 23.608], [10.422, 4.849, 17.487], [4.401, 4.992, 18.292], [1.134, 0.996, 22.13], [9.761, 1.869, 19.404], [1.112, 6.91, 20.004], [1.133, 7.606, 23.59], [9.955, 8.314, 19.466], [1.134, 4.805, 23.648], [1.061, 6.479, 17.157], [3.257, 3.43, 17.777], [8.064, 1.98, 16.007], [6.384, 5.128, 21.826], [8.136, 7.612, 23.585], [6.379, 2.408, 21.647], [2.885, 5.125, 21.834], [2.968, 7.854, 19.479], [8.134, 6.246, 22.112], [4.598, 3.681, 19.846], [4.635, 4.809, 23.648], [8.574, 3.577, 19.25], [2.883, 8.903, 23.222], [1.249, 1.536, 19.953], [6.566, 3.213, 16.501], [1.129, 2.362, 23.605], [6.42, 4.598, 18.285], [5.058, 4.881, 16.114], [4.779, 1.093, 20.079], [6.386, 7.658, 21.633], [2.416, 1.625, 15.805], [6.216, 1.95, 18.068], [5.019, 2.217, 15.588], [8.11, 6.414, 19.962], [9.693, 7.25, 17.872], [4.637, 7.612, 23.585], [7.677, 9.213, 15.417], [6.618, 3.027, 19.689], [2.883, 10.38, 21.838], [3.582, 4.799, 13.918], [4.639, 6.371, 19.923], [4.634, 6.244, 22.113], [1.41, 0.713, 14.34], [8.126, 4.526, 16.304], [8.824, 0.503, 15.055], [2.357, 8.918, 11.95], [5.719, 9.863, 17.011], [4.113, 0.598, 16.291], [0.962, 7.223, 15.339], [10.022, 10.281, 18.93], [2.027, 4.995, 15.964], [1.026, 0.183, 17.592], [7.791, 0.512, 13.217], [6.197, 10.484, 19.068], [3.3, 3.502, 15.58], [0.148, 4.45, 14.171], [3.123, 9.952, 14.362], [6.68, 8.919, 13.629], [3.087, 0.619, 18.026], [10.107, 2.022, 14.36], [8.58, 5.408, 18.123], [4.824, 8.879, 19.409], [9.806, 3.449, 16.11]]}, "structure_after_r2SCAN": {"cell_angstrom": [10.5, 10.5, 29.0], "elements": "O O Si O Si O Si O O O O Si O Si O O Si O O O O O O Si O O O O Si O O O Si Si Si O O Si O O Si O Si O O Si Si O O Si O Si Si O Si Si O O O O O O O O O O O Si O O Si Si Hf O O Hf O Hf Hf O O O O O O Hf O Hf O O O O O Hf Hf O Hf Hf O O Hf Hf O O Hf Hf Hf O O Hf O Hf O O O O O O Hf Hf O O O Hf O Hf O O O O O O O O O O O O Hf O O O Hf Hf O Sc O O Sc O O O Sc O Sc Sc O O Sc O O Sc O Sc", "tags": "11100011000100101010111111001111011110100100110001010000101110011011010122222211221222221121222212211121121121211122221212121121112111112112112111111111111111111111", "positions_angstrom": [[6.65, 5.616, 10.645], [2.92, 5.162, 10.109], [1.462, 5.715, 10.545], [10.055, 2.446, 9.139], [4.059, 4.326, 6.189], [10.076, 6.903, 7.981], [3.436, 9.02, 13.162], [8.985, 0.578, 10.458], [9.13, 8.247, 6.102], [6.52, 6.773, 7.944], [8.006, 0.011, 6.034], [5.217, 9.785, 10.815], [5.602, 4.932, 6.123], [1.937, 6.441, 5.881], [1.42, 7.194, 9.855], [5.473, 0.71, 6.772], [7.164, 6.018, 12.155], [7.048, 4.171, 8.176], [5.678, 8.127, 15.075], [9.766, 10.467, 7.887], [1.508, 0.298, 10.171], [5.593, 8.377, 10.075], [4.049, 0.157, 10.189], [2.841, 1.086, 9.626], [6.325, 7.306, 12.715], [8.724, 6.574, 11.957], [3.003, 5.303, 5.343], [2.064, 6.485, 7.506], [1.036, 9.806, 11.414], [6.674, 5.003, 13.315], [5.184, 3.698, 9.77], [3.535, 7.501, 13.691], [3.913, 1.186, 6.616], [8.983, 7.963, 11.137], [6.729, 4.228, 9.772], [6.49, 0.272, 10.903], [1.336, 5.931, 12.097], [9.46, 9.825, 6.397], [8.13, 9.087, 11.975], [7.665, 1.368, 8.229], [1.809, 9.397, 6.138], [8.223, 7.822, 9.722], [6.841, 5.403, 7.12], [6.835, 9.361, 8.148], [10.402, 8.691, 10.994], [9.753, 3.552, 10.311], [6.793, 7.977, 9.003], [0.389, 10.054, 5.613], [3.007, 0.001, 5.906], [7.94, 0.215, 11.618], [3.948, 2.685, 5.897], [3.632, 3.982, 9.292], [1.074, 7.456, 8.342], [0.328, 6.162, 5.576], [9.141, 1.09, 8.903], [9.542, 6.713, 6.454], [1.88, 2.657, 13.2], [3.537, 4.511, 7.67], [8.096, 3.581, 10.398], [3.137, 6.908, 17.823], [0.179, 4.843, 9.953], [3.166, 1.264, 8.061], [1.465, 8.93, 7.701], [10.139, 3.154, 11.817], [4.886, 9.481, 12.432], [2.218, 7.992, 5.376], [0.478, 10.606, 12.671], [6.552, 8.828, 16.291], [8.254, 5.712, 6.341], [2.841, 2.678, 9.946], [6.946, 0.243, 7.278], [0.393, 3.276, 13.229], [10.057, 9.424, 23.094], [3.053, 2.926, 21.525], [8.302, 5.33, 23.52], [8.306, 1.516, 22.005], [10.051, 2.928, 21.522], [4.804, 1.516, 22.008], [5.163, 6.145, 14.224], [7.795, 9.523, 19.234], [3.053, 8.174, 21.508], [1.305, 10.568, 23.526], [0.268, 10.647, 15.685], [8.308, 10.572, 23.526], [10.055, 5.647, 21.706], [6.556, 9.425, 23.098], [6.554, 10.901, 21.716], [1.306, 6.762, 21.988], [6.811, 7.67, 17.38], [8.011, 1.668, 19.883], [4.802, 10.572, 23.531], [1.664, 9.123, 18.146], [10.06, 8.174, 21.506], [3.055, 4.18, 23.106], [6.554, 4.183, 23.101], [8.303, 2.886, 23.477], [3.334, 2.573, 19.288], [10.053, 4.181, 23.104], [10.056, 10.901, 21.71], [10.543, 2.421, 17.429], [6.586, 7.968, 19.41], [1.824, 6.103, 14.033], [4.806, 2.884, 23.482], [10.498, 5.244, 17.31], [4.544, 5.406, 18.161], [1.305, 1.515, 22.004], [9.901, 2.301, 19.289], [1.263, 7.36, 19.874], [1.305, 8.126, 23.464], [10.058, 8.711, 19.324], [1.305, 5.324, 23.522], [1.167, 6.858, 17.012], [3.366, 3.828, 17.674], [8.13, 2.269, 15.857], [6.555, 5.648, 21.7], [8.308, 8.132, 23.459], [6.55, 2.927, 21.521], [3.057, 5.645, 21.708], [3.104, 8.28, 19.321], [8.306, 6.765, 21.986], [4.741, 4.133, 19.717], [4.806, 5.329, 23.522], [8.709, 4.004, 19.107], [3.054, 9.423, 23.096], [1.402, 2.013, 19.823], [6.668, 3.535, 16.343], [1.3, 2.881, 23.478], [6.558, 4.99, 18.146], [5.132, 5.179, 16.015], [4.987, 1.597, 19.958], [6.557, 8.178, 21.507], [2.478, 1.863, 15.728], [6.352, 2.326, 17.918], [5.081, 2.518, 15.486], [8.311, 6.928, 19.825], [9.834, 7.658, 17.713], [4.808, 8.131, 23.459], [7.767, 9.424, 15.328], [6.744, 3.436, 19.541], [3.055, 10.899, 21.712], [3.64, 4.983, 13.82], [4.788, 6.825, 19.778], [4.805, 6.764, 21.987], [1.472, 0.922, 14.269], [8.215, 4.851, 16.157], [8.899, 0.737, 14.992], [2.38, 9.038, 11.94], [5.81, 10.163, 16.861], [4.22, 0.894, 16.203], [1.032, 7.517, 15.166], [10.197, 10.69, 18.859], [2.134, 5.321, 15.874], [1.178, 0.596, 17.501], [7.794, 0.647, 13.156], [6.325, 10.907, 18.935], [3.365, 3.766, 15.531], [0.248, 4.626, 14.119], [3.183, 10.16, 14.295], [6.749, 9.075, 13.57], [3.26, 1.012, 17.966], [10.192, 2.222, 14.289], [8.672, 5.816, 17.956], [4.972, 9.328, 19.296], [9.89, 3.768, 15.99]]}, "run_times": ["melt and quench of 2 cells with the learned potential PET-MAD, 64 runs (164 atoms): 3,988 to 5,623 s each on 4 vCPUs (AMD EPYC).", "r²SCAN relaxation, 127 runs (164 atoms): 100 to 1,087 s each on 16 vCPUs (AMD EPYC, Intel Xeon).", "HSE06 single point, 4 runs (164 atoms): 388 to 533 s each on 16 vCPUs (AMD EPYC)."]}